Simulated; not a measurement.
{"title": "Co-reactant's ligand exchange, on hydroxylated hexagonal La₂O₃(0001), with 10.0 OH per nm²: first TaCl₅ binds at O–H and loses Cl as HCl; and in this step H₂O replaces the grafted group's Cl with OH, releasing HCl", "sort": "co-reactant's ligand exchange", "process": "Steps of this sort occur in a co-reactant's half-cycle of atomic layer deposition. These molecules and this surface are one of many combinations that were calculated for comparison, and need not be a working process.", "equation": "O–TaCl₄* + H₂O → O–TaCl₃(OH)* + HCl", "notation": "A star marks what is bound to the surface. The atoms before a grafted atom count the surface's hydrogens that its ligands have taken, and it may be bonded to more.", "surface": "hydroxylated hexagonal La₂O₃(0001), with 10.0 OH per nm², carrying the product of O–H* + TaCl₅ → O–TaCl₄* + HCl. Its Ta atom is bonded to two O of the face's own. Beyond those equations, a proton has moved between the face's own groups, making an OH₂ bonded to two La", "molecules": ["TaCl₅, tantalum pentachloride", "H₂O, water", "HCl, hydrogen chloride"], "series": [{"series": "on several surfaces: first TaCl₅ binds at X–H and loses Cl as HCl; and in this step H₂O replaces the grafted group's Cl with OH, releasing HCl", "what_changes": "the surface", "here": "hydroxylated hexagonal La₂O₃(0001), with 10.0 OH per nm²"}, {"series": "on hydroxylated hexagonal La₂O₃(0001), with 10.0 OH per nm²: first TaL₅ binds at O–H and loses L as HL; and in this step H₂O replaces the grafted group's L with OH, releasing HL", "what_changes": "the ligand L", "here": "Cl"}], "method": {"slab": "The slab was cut from the bulk crystal, with 2 layers of five planes, of which the lowest is held. Water was split on it, at places that were sought with the learned potential PET-MAD and ranked in r²SCAN+rVV10. Its top layer is an oxyhydroxide, with one OH in twelve buried. Its back is bare and relaxed. The cell has r²SCAN+rVV10's own lattice constants. The ending has many forms. This is the lowest that a search found in this cell, and an adsorbate may bring about a lower one. For this record DFT relaxed all but the 45 held atoms of the slab's 112 (La₃₆TaH₁₁O₆₀Cl₄), in a periodic cell of 11.79 by 11.79 Å at 120° (1.20 nm²) that is 27.5 Å high.", "dft": "Plane-wave PAW DFT in our DFT code, with a cutoff of 540 eV (around which the plane waves fade out), the Γ point alone, Gaussian smearing of 0.01 eV and a dipole correction. Each gas is one molecule in a box, at the same cutoff. Structures were converged on r²SCAN+rVV10's own forces, to 0.03 eV/Å unless a doubt says otherwise, by our optimiser, in which a learned potential only chooses the next point. Each energy is then a single point with a search for lower electronic states, magnetic ones included. The values in HSE06-D3(BJ), rev-vdW-DF2, RPBE and ωB97M-V are such single points on r²SCAN+rVV10's structures, and not those methods' own minima or saddles. RPBE has no dispersion term, so can put a state that dispersion binds, as it does a large adsorbed molecule, far too high.", "search": "Paths were searched with the potential PET-MAD (PET-MAD-S 1.6, learned from r²SCAN without spin), with D3(BJ) added. From 11 choices of reacting atoms it relaxed 212 poses with the bonds half made, tried to climb from 38 of them to saddles, and drove the bonds from 20 other starts, and found 13 paths, repeats included. The choices were of these sorts: at the grafted Ta, with the molecule's hydrogen going straight to the Cl; at the grafted Ta, with the molecule's proton passed on by an OH bonded to three La; at the grafted Ta, with the molecule's proton passed on by an OH₂ bonded to two La; at the grafted Ta, with the molecule's proton passed on by an OH bonded to two La. A second learned potential made 178 further searches for saddles and relaxed 200 poses of the adsorbed gas. The path that is given began as the second potential's proposal. 10 of the lowest paths were then tried in DFT. The record gives one that runs downhill from the gas if there is one, and otherwise the lowest, preferring those without side reactions. Each saddle has a negative curvature in DFT, and was followed down on both sides. A lower path, or another reaction altogether, may exist. Any barrier between the gas and the path's start wasn't searched for in DFT.", "zero_point_terms": "They are harmonic, from the vibrations of 10 atoms at and around the reacting bonds, with all the others held. Each is for r²SCAN+rVV10's own states, and needn't suit a method whose value is between others.", "warnings": "The optimiser's points go through the program's interface for dynamics, which can warn of a trajectory's energy whenever the search jumps to an unrelated structure. A real change of electronic state at a given structure shows against its single point, and is then listed as a doubt."}, "known_errors": ["This sort of step missed our check against measurements. Against 4 measured apparent activation energies, of silanes with silica's OH and of water with Al–CH₃, with zero-point terms added, r²SCAN+rVV10 was off by 0.27 eV on average (31% of their mean size), and too low in 2. On the same structures the error was 0.26 eV (30%) in HSE06-D3(BJ), 0.28 eV (33%) in rev-vdW-DF2, 0.48 eV (56%) in RPBE. Of 5 differences over 0.3 eV between those cases, r²SCAN+rVV10 had the right sign in 3, and was off by 0.45 eV (55%) on average. One reference was measured in supercritical CO₂, and one is our slope through two measured rates. No barrier of a metal precursor, or on a nitride, was checked. As a rough test of energies, one molecule's ligand exchanges in r²SCAN+rVV10 released this share of a whole cycle's measured heat, which includes the film's condensation: 72% for Al₂O₃.", "In 97 random steps of this kind, searched with one potential, a second search with twice the tries found a path more than 0.1 eV lower, or one with no barrier, in 16, where barriers averaged 0.9 eV. Three slower ones hadn't ended, and neither search can find a mechanism that wasn't among its routes.", "On our structures, mostly of non-metals, VASP's single points repeated 133 of r²SCAN+rVV10's barriers to 0.008 eV on average (1% of their mean size), and 159 reaction energies to 0.012 eV (1%). A finer k-mesh moved such values by under 0.01 eV on average (under 1%), and by 0.17 eV at most.", "Energies are electronic ones, extrapolated to no smearing, with no zero-point, thermal or entropy terms and no spin–orbit coupling. They hold for this slab and coverage, and the slab's size wasn't varied for this case."], "doubts": ["Some of these results are doubtful; see the notes after them."], "reacting_bonds": {"site_and_mechanism": "at the grafted Ta, with the molecule's hydrogen going straight to the Cl", "bonds_to_form": ["H114–Cl109", "Ta108–O113"], "bonds_to_break": ["O113–H114"], "bonds_free_to_break_or_stay": ["Ta108–Cl109"]}, "outcome": "Two saddles were found on the path. The path's largest rise is from intermediate 2 to the products apart.", "values": [{"quantity": "barrier", "definition": "The energy of saddle 2 less that of intermediate 2. It's the path's largest rise from a minimum to a later saddle. In RPBE, another of the path's saddles or minima gives a larger value, which is the one given.", "eV": null}, {"quantity": "saddle's energy from the gas", "definition": "The energy of saddle 1 less that of the reactants apart. It's negative where the saddle lies below the gas's level.", "eV": null}, {"quantity": "reverse barrier, out of an earlier well", "definition": "The energy of saddle 1 less that of intermediate 2. It's the largest such rise on the way back from the path's end. Intermediate 2 comes before the step's own change is complete, and from the path's end back to it the largest rise is only 0.10 eV in r²SCAN+rVV10.", "eV": null}, {"quantity": "largest rise", "definition": "Each method's own largest rise from one state to a later one, between the reactants and the products, among the states that it calculated. In r²SCAN+rVV10 it's from intermediate 2 to the products apart.", "eV": null}, {"quantity": "adsorption energy", "definition": "The energy of intermediate 2 less that of the reactants apart. It's negative where the gas binds. The value includes a change of the surface's own, in which Ta108–Cl109 parted. But that state lies past the path's highest saddle, so it isn't the one in which the gas first binds. Only places near the reacting sites were searched.", "eV": {"r²SCAN+rVV10": -0.89, "HSE06-D3(BJ)": -0.81, "rev-vdW-DF2": -0.76, "RPBE": -0.34, "ωB97M-V": -0.83}, "agreement": "The slab's 4 methods with dispersion agree on the sign, and span 0.13 eV, or 15% of r²SCAN+rVV10's value. RPBE, without dispersion, has the same sign as r²SCAN+rVV10.", "zero_point_term_to_add_eV": {"r²SCAN+rVV10": 0.1}}, {"quantity": "reaction energy", "definition": "The energy of the products apart less that of the reactants apart. It's negative where the step releases energy. The surface after was relaxed from this path's end, and may not be in its lowest form.", "eV": {"r²SCAN+rVV10": 0.27, "HSE06-D3(BJ)": 0.37, "rev-vdW-DF2": 0.25, "RPBE": 0.24, "ωB97M-V": 0.26}, "agreement": "The slab's 4 methods with dispersion agree on the sign, and span 0.12 eV, or 44% of r²SCAN+rVV10's value. RPBE, without dispersion, has the same sign as r²SCAN+rVV10.", "zero_point_term_to_add_eV": {"r²SCAN+rVV10": -0.07}}, {"quantity": "reaction energy to the lowest product found", "definition": "The same equation's energy, to the lowest product of a separate search over sites and conformers, which a learned potential proposed and DFT relaxed. No path to that product was calculated. This case's series take this value. Its route or site, before it relaxed: at the grafted Ta, with the molecule's proton passed on by an OH bonded to two La. In it O93 is bonded to H114, La74 and La78; Ta108 is bonded to O91, O87, O113, Cl109, Cl112 and Cl111; O113 is bonded to H115 and Ta108; H114 is bonded to O93.", "eV": {"r²SCAN+rVV10": 0.17, "HSE06-D3(BJ)": 0.29, "rev-vdW-DF2": 0.15, "RPBE": 0.17, "ωB97M-V": 0.16}, "agreement": "The slab's 4 methods with dispersion agree on the sign, and span 0.14 eV, or 82% of r²SCAN+rVV10's value. RPBE, without dispersion, has the same sign as r²SCAN+rVV10."}, {"quantity": "reaction energy before anything leaves", "definition": "The energy of the path's end less that of the reactants apart.", "eV": {"r²SCAN+rVV10": -0.2, "HSE06-D3(BJ)": -0.11, "rev-vdW-DF2": -0.16, "RPBE": 0.2, "ωB97M-V": -0.14}, "agreement": "The slab's 4 methods with dispersion agree on the sign, and span 0.09 eV, or 45% of r²SCAN+rVV10's value. RPBE, without dispersion, has the opposite sign to r²SCAN+rVV10.", "zero_point_term_to_add_eV": {"r²SCAN+rVV10": -0.02}}, {"quantity": "desorption energy of what leaves", "definition": "The energy of the products apart less that of the path's end. It includes the surface's relaxation afterwards, and no barrier to it was searched for.", "eV": {"r²SCAN+rVV10": 0.47, "HSE06-D3(BJ)": 0.48, "rev-vdW-DF2": 0.41, "RPBE": 0.03, "ωB97M-V": 0.4}, "agreement": "The slab's 4 methods with dispersion agree on the sign, and span 0.08 eV, or 17% of r²SCAN+rVV10's value.", "zero_point_term_to_add_eV": {"r²SCAN+rVV10": -0.05}}], "notes": ["Where two minima follow each other on the path, the saddle between them wasn't located. They can differ in conformation or in bonding.", "The first search's path had its top at -0.04 eV from the reactants apart in r²SCAN+rVV10, and a saddle at which none of the step's bonds was clearly changing. So the search was repeated from another seed. That gave a path whose saddles and end reach -0.23 eV, and whose last energy, with any further reactions, is +0.17 eV. It was less sound or not clearly better, so this record gives the first. The first's last energy is +0.27 eV.", "No rate is given, since the barrier or the vibrations that were calculated don't support one."], "states": {"about": "All of these are r²SCAN+rVV10's, unless a key names another method. An atom's number is its place in the cell, and a bonded neighbour is any atom within about 1.3 times the sum of the covalent radii, which at a saddle can be a mere contact. Energies count from the surface before the step, with any arriving gas far away. An imaginary wavenumber is from DFT's curvature along a direction that the optimiser's model gave, so its size is a lower limit. Stiff vibrations are the harmonic ones above 1300 cm⁻¹, of the atoms around the reacting bonds alone. A slab's gap and edges are those of the whole thin slab at its k-points, surface states and underside included, so they aren't the material's own. Where a molecule has no bound empty level, its LUMO is a state of its box. The dipole is the whole cell's, and is positive where its positive end is on top.", "in_order": [{"state": "the surface before the step", "is": "a minimum", "lengths_Å": {"Ta108–Cl109": 2.39}, "bonded_neighbours_Å": {"Ta108": "O91 1.84, O87 1.89, Cl109 2.39, Cl111 2.47, Cl110 2.48, Cl112 2.48", "Cl109": "Ta108 2.39"}, "bader_charges_e": {"Ta108": 2.76, "Cl109": -0.65}, "gap_eV": {"r²SCAN+rVV10": 3.31, "HSE06-D3(BJ)": 4.33}, "band_edges_from_the_vacuum_eV": {"r²SCAN+rVV10": {"highest_filled": -6.65, "lowest_empty": -3.34}, "HSE06-D3(BJ)": {"highest_filled": -7.3, "lowest_empty": -2.97}}, "dipole_e_Å": -0.68}, {"state": "the arriving gas", "is": "a molecule of H₂O", "lengths_Å": {"O113–H114": 0.96}, "stiff_vibrations_per_cm": [1642, 3811, 3913], "bonded_neighbours_Å": {"O113": "H114 0.96, H115 0.96", "H114": "O113 0.96"}, "bader_charges_e": {"O113": -1.13, "H114": 0.57}, "homo_lumo_gap_eV": {"r²SCAN+rVV10": 7.22, "HSE06-D3(BJ)": 7.97}}, {"state": "the path's start", "is": "a minimum", "energy_eV": -0.78, "lengths_Å": {"H114–Cl109": 2.33, "Ta108–O113": 3.8, "O113–H114": 0.97, "Ta108–Cl109": 2.45}, "stiff_vibrations_per_cm": [1668, 3615, 3707], "bonded_neighbours_Å": {"Ta108": "O91 1.83, O87 1.86, Cl112 2.45, Cl109 2.45, Cl110 2.47, Cl111 2.49", "Cl109": "Ta108 2.45", "O113": "H115 0.97, H114 0.97, La76 2.73", "H114": "O113 0.97"}, "bader_charges_e": {"Ta108": 2.76, "Cl109": -0.68, "O113": -1.21, "H114": 0.6, "sum over the atoms from the gas": -0.01}, "gap_eV": {"r²SCAN+rVV10": 3.18, "HSE06-D3(BJ)": 4.21}, "dipole_e_Å": -0.61, "other_bonds_since_the_reactants": "La76–O113 formed"}, {"state": "saddle 1", "is": "a saddle", "energy_eV": -0.04, "lengths_Å": {"H114–Cl109": 2.2, "Ta108–O113": 2.9, "O113–H114": 0.97, "Ta108–Cl109": 2.48}, "angles_deg": {"O113–H114–Cl109": 129, "Ta108–Cl109–H114": 79, "H114–O113–Ta108": 86, "Cl109–Ta108–O113": 65}, "imaginary_wavenumber_per_cm": 102, "stiff_vibrations_per_cm": [1626, 3624, 3830], "bonded_neighbours_Å": {"Ta108": "O91 1.82, O87 1.85, Cl110 2.46, Cl109 2.48, Cl111 2.57, Cl112 2.62", "Cl109": "Ta108 2.48", "O113": "H115 0.96, H114 0.97", "H114": "O113 0.97"}, "bader_charges_e": {"Ta108": 2.75, "Cl109": -0.67, "O113": -1.19, "H114": 0.6}, "gap_eV": {"r²SCAN+rVV10": 3.28, "HSE06-D3(BJ)": 4.3}, "dipole_e_Å": -0.34}, {"state": "intermediate 1", "is": "a minimum", "energy_eV": -0.17, "lengths_Å": {"H114–Cl109": 2.14, "Ta108–O113": 2.35, "O113–H114": 0.98, "Ta108–Cl109": 2.53}, "other_bonds_since_the_reactants": "La78–Cl112 formed"}, {"state": "intermediate 2", "is": "a minimum", "energy_eV": -0.89, "lengths_Å": {"H114–Cl109": 2.11, "Ta108–O113": 2.26, "O113–H114": 1.0, "Ta108–Cl109": 4.53}, "stiff_vibrations_per_cm": [1620, 3128, 3828], "bonded_neighbours_Å": {"Ta108": "O91 1.82, O87 1.83, O113 2.26, Cl112 2.42, Cl110 2.44, Cl111 2.47", "Cl109": "La74 3.15", "O113": "H115 0.96, H114 1.00, Ta108 2.26", "H114": "O113 1.00"}, "bader_charges_e": {"Ta108": 2.77, "Cl109": -0.79, "O113": -1.23, "H114": 0.64}, "gap_eV": {"r²SCAN+rVV10": 3.1, "HSE06-D3(BJ)": 4.12}, "dipole_e_Å": -0.26, "other_bonds_since_the_reactants": "La74–Cl109 formed"}, {"state": "saddle 2", "is": "a saddle", "energy_eV": -0.1, "lengths_Å": {"H114–Cl109": 1.3, "Ta108–O113": 1.94, "O113–H114": 2.53, "Ta108–Cl109": 4.7}, "angles_deg": {"O113–H114–Cl109": 137, "Ta108–Cl109–H114": 18, "H114–O113–Ta108": 102, "Cl109–Ta108–O113": 45}, "imaginary_wavenumber_per_cm": 224, "stiff_vibrations_per_cm": [2723, 3857], "bonded_neighbours_Å": {"Ta108": "O91 1.83, O87 1.92, O113 1.94, Cl111 2.46, Cl112 2.53, Cl110 2.53", "Cl109": "H114 1.30", "O113": "H115 0.96, Ta108 1.94", "H114": "Cl109 1.30"}, "bader_charges_e": {"Ta108": 2.83, "Cl109": -0.37, "O113": -1.2, "H114": 0.35}, "gap_eV": {"r²SCAN+rVV10": 3.44, "HSE06-D3(BJ)": 4.48}, "dipole_e_Å": -0.34}, {"state": "the path's end", "is": "a minimum", "energy_eV": -0.2, "lengths_Å": {"H114–Cl109": 1.32, "Ta108–O113": 1.93, "O113–H114": 3.59, "Ta108–Cl109": 5.28}, "stiff_vibrations_per_cm": [2389, 3868], "bonded_neighbours_Å": {"Ta108": "O91 1.83, O87 1.92, O113 1.93, Cl111 2.43, Cl110 2.54, Cl112 2.59", "Cl109": "H114 1.32", "O113": "H115 0.96, Ta108 1.93", "H114": "Cl109 1.32"}, "bader_charges_e": {"Ta108": 2.83, "Cl109": -0.41, "O113": -1.19, "H114": 0.36}, "gap_eV": {"r²SCAN+rVV10": 3.42, "HSE06-D3(BJ)": 4.46}, "dipole_e_Å": -0.33}, {"state": "the surface after the step", "is": "a minimum", "lengths_Å": {"Ta108–O113": 1.93}, "stiff_vibrations_per_cm": [3870], "bonded_neighbours_Å": {"Ta108": "O91 1.83, O113 1.93, O87 1.93, Cl111 2.47, Cl112 2.50, Cl110 2.55", "O113": "H115 0.96, Ta108 1.93"}, "bader_charges_e": {"Ta108": 2.83, "O113": -1.19}, "gap_eV": {"r²SCAN+rVV10": 3.49, "HSE06-D3(BJ)": 4.53}, "band_edges_from_the_vacuum_eV": {"r²SCAN+rVV10": {"highest_filled": -6.02, "lowest_empty": -2.53}, "HSE06-D3(BJ)": {"highest_filled": -6.67, "lowest_empty": -2.14}}, "dipole_e_Å": -0.25}, {"state": "the leaving gas", "is": "a molecule of HCl", "lengths_Å": {"H114–Cl109": 1.28}, "stiff_vibrations_per_cm": [2972], "bonded_neighbours_Å": {"Cl109": "H114 1.28", "H114": "Cl109 1.28"}, "bader_charges_e": {"Cl109": -0.29, "H114": 0.29}, "homo_lumo_gap_eV": {"r²SCAN+rVV10": 7.77, "HSE06-D3(BJ)": 8.29}}]}, "structures": {"about": "Positions in Å of the reacting groups and the atoms that hold them, with the vacuum along +z. The slab is periodic in its plane, so two bonded atoms may be printed a cell apart. The minima and saddles are r²SCAN+rVV10's.", "the path's start": "La76 0.09 4.63 16.43; O87 3.94 2.00 17.00; O91 2.35 4.06 17.53; Ta108 3.34 2.89 18.53; Cl109 2.78 4.16 20.54; Cl110 4.35 1.22 20.04; Cl111 1.26 1.52 18.67; Cl112 5.40 4.21 18.42; O113 -0.05 4.50 19.15; H114 0.76 4.82 19.59; H115 0.03 3.55 19.31", "saddle 1": "La76 0.09 4.60 16.30; O87 3.65 1.86 17.12; O91 2.26 4.17 17.55; Ta108 3.06 2.87 18.55; Cl109 3.63 4.45 20.37; Cl110 3.45 1.10 20.20; Cl111 0.84 1.60 18.28; Cl112 5.46 3.77 18.03; O113 0.79 3.86 20.06; H114 1.44 4.38 20.57; H115 0.56 3.13 20.63", "saddle 2": "La76 0.10 4.61 16.26; O87 3.79 2.03 17.00; O91 2.25 4.21 17.61; Ta108 3.10 2.91 18.56; Cl109 4.64 6.96 20.37; Cl110 3.98 1.04 20.03; Cl111 0.98 1.67 18.52; Cl112 5.34 4.08 18.44; O113 2.93 3.81 20.27; H114 4.57 5.71 20.03; H115 3.31 3.49 21.09", "the path's end": "La76 0.10 4.62 16.27; O87 3.86 2.12 16.99; O91 2.25 4.21 17.62; Ta108 3.15 2.94 18.58; Cl109 5.83 7.36 19.68; Cl110 4.29 1.17 19.99; Cl111 1.13 1.59 18.63; Cl112 5.41 4.21 18.41; O113 3.02 3.85 20.27; H114 5.62 6.12 19.28; H115 3.52 3.67 21.06"}, "notes_on_the_results": {"doubts": ["Another proposed path, which might be lower, came to nothing in DFT. It reacted in another way first.", "At saddle 2 none of the step's own bonds is clearly forming or breaking: each is either well beyond a bond's length or little changed by the unstable mode, in which H114 moves most. So it's either a very loose saddle or that of another motion on the way, such as a group's turning. Values that rest on it are this path's, and a better path may lie lower."]}, "run_times": ["search for the lowest product with the learned potential PET-MAD and D3(BJ), 2 runs (114 to 115 atoms): 539 to 607 s each on 16 vCPUs (AMD EPYC).", "first guesses at the step's saddles with the learned potential PET-MAD and D3(BJ), 3 runs (114 to 115 atoms): 241 to 499 s each on 16 vCPUs (AMD EPYC, Intel Xeon).", "relaxations with a learned potential, and not DFT, 4 runs (112 to 115 atoms): 19 to 58 s each on one shared H100.", "checks of the proposed structures with the learned potential PET-MAD and D3(BJ), 4 runs (114 to 115 atoms): 68 to 513 s each on 8 vCPUs (AMD EPYC).", "r²SCAN+rVV10 relaxation in our DFT code, with the learned potential PET-MAD choosing the steps, 19 runs (108 to 115 atoms): 45 to 221 s each on 16 vCPUs (AMD EPYC, Intel Xeon).", "r²SCAN+rVV10 single point in our DFT code, with a search for lower electronic states, 31 runs (108 to 115 atoms): 88 to 473 s each on 16 vCPUs (AMD EPYC, AMD EPYC 9755, Intel Xeon, Intel Xeon 6975P-C, Intel Xeon Platinum 8488C).", "r²SCAN+rVV10 relaxation of a molecule in our DFT code, with the learned potential PET-MAD choosing the steps, 4 runs (2 to 6 atoms): 12 to 31 s each on 8 vCPUs (AMD EPYC, Intel Xeon).", "r²SCAN+rVV10 single point of a molecule in our DFT code, with a search for lower electronic states, 4 runs (2 to 6 atoms): 15 to 27 s each on 8 vCPUs (AMD EPYC, AMD EPYC 9755, Intel Xeon).", "search for the step's paths with the learned potential PET-MAD and D3(BJ), 2 runs (115 atoms): 7,872 to 9,016 s each on 16 vCPUs (AMD EPYC).", "searches for saddles and their ends with a learned potential, and not DFT, 6 runs (115 atoms): 39 to 808 s each on one shared H100.", "turning groups about their bonds, with no energies, 2 runs: 3 s each on 4 vCPUs (AMD EPYC).", "r²SCAN+rVV10 search for saddles and their ends in our DFT code, with the learned potential PET-MAD choosing the steps, 4 runs (115 atoms): 567 to 10,064 s each on 16 vCPUs (AMD EPYC, Intel Xeon).", "rev-vdW-DF2 single point in our DFT code, with a search for lower electronic states, 3 runs (112 to 115 atoms): 121 to 162 s each on 16 vCPUs (Intel Xeon).", "RPBE single point in our DFT code, with a search for lower electronic states, 3 runs (112 to 115 atoms): 42 to 98 s each on 16 vCPUs (AMD EPYC, Intel Xeon).", "HSE06-D3(BJ) single point in our DFT code, with a search for lower electronic states, 3 runs (112 to 115 atoms): 15 to 18 s each on one H100.", "ωB97M-V single point in our DFT code, with a search for lower electronic states, 3 runs (112 to 115 atoms): 32 to 62 s each on one H100.", "rev-vdW-DF2 single point of a molecule in our DFT code, with a search for lower electronic states, 3 runs (2 to 3 atoms): 11 to 18 s each on 8 vCPUs (AMD EPYC, Intel Xeon).", "RPBE single point of a molecule in our DFT code, with a search for lower electronic states, 3 runs (2 to 3 atoms): 6 to 16 s each on 8 vCPUs (AMD EPYC, Intel Xeon).", "HSE06-D3(BJ) single point of a molecule in our DFT code, with a search for lower electronic states, 3 runs (2 to 3 atoms): 12 to 15 s each on 8 vCPUs (AMD EPYC, AMD EPYC 9755).", "ωB97M-V single point of a molecule in our DFT code, with a search for lower electronic states, 3 runs (2 to 3 atoms): 34 to 91 s each on 8 vCPUs (AMD EPYC, Intel Xeon).", "rev-vdW-DF2 single points on 6 structures in our DFT code, with a search for lower electronic states (115 atoms): 1,634 s on 16 vCPUs (Intel Xeon).", "RPBE single points on 6 structures in our DFT code, with a search for lower electronic states (115 atoms): 884 s on 16 vCPUs (Intel Xeon).", "HSE06-D3(BJ) single points on 6 structures in our DFT code, with a search for lower electronic states (115 atoms): 104 s on one H100.", "ωB97M-V single points on 6 structures in our DFT code, with a search for lower electronic states (115 atoms): 218 s on one H100.", "r²SCAN+rVV10 force constants by finite differences in our DFT code, 13 runs (112 to 115 atoms): 458 to 2,069 s each on 16 vCPUs (AMD EPYC, Intel Xeon, Intel Xeon 6975P-C).", "r²SCAN+rVV10 force constants by finite differences in our DFT code, 3 runs (2 to 3 atoms): 30 to 39 s each on 8 vCPUs (AMD EPYC, AMD EPYC 9755).", "rev-vdW-DF2 single points on 5 structures in our DFT code, with a search for lower electronic states (115 atoms): 261 s on 16 vCPUs (AMD EPYC).", "RPBE single points on 5 structures in our DFT code, with a search for lower electronic states (115 atoms): 363 s on 16 vCPUs (AMD EPYC).", "HSE06-D3(BJ) single points on 5 structures in our DFT code, with a search for lower electronic states (115 atoms): 102 s on one H100.", "ωB97M-V single points on 5 structures in our DFT code, with a search for lower electronic states (115 atoms): 162 s on one H100."]}